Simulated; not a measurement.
{"formula": "FePd12Sb3", "space_group": "P4/mmm", "property": "relaxed structure and formation energy", "method": {"name": "r²SCAN", "program": "dft", "known_error": "On magnetic metals in our tests, it missed measured formation enthalpies by 0.08 eV per atom and volumes by 2% on average. Its competing phases and elements may have used any of our builds. Put on one zero, their energies agreed within 0.13 meV per atom in nine of ten, but about one magnetic run in fifty ended in another state."}, "notes": ["A learned potential took the relaxation's first steps, and DFT finished it. No distortion of lower symmetry was looked for, except any that an order of spins or orbitals brings, so the crystal may be unstable against one.", "The values with spin–orbit coupling rest on a further run, with no atom moved and the spins started along c. All the others leave it out.", "The hull is built from a list of measured and predicted phases of these elements, in the same method. Most of those were relaxed by a learned potential and then loosely by DFT, which in a few left the potential's cell as it was.", "In our tests the cohesive energies of 22 transition metals missed by 0.4 eV per atom on average, and a compound carries its elements' errors in proportion.", "The states at the Fermi level are averaged over about 0.1 eV.", "A label such as Pd1 counts that element's sites, in the structure's order.", "Our list of phases has no other structure of this formula, so none was compared.", "r²SCAN puts the magnetic metals Cr, Fe and Co too low in energy beside many of their compounds, so one that has been made can seem unstable, most of all where that element is among its competing phases. In our tests, the formation energies of CoSb, Co₂P, Zr₂Co, HfCo₂, FeGe, FeSi and Cr₃Si lay about 0.1 to 0.2 eV per atom above measured ones, but those of Pt's alloys with Cr or Fe (CrPt₃, FePt, FePt₃ and Fe₃Pt) lay about as far below.", "r²SCAN can give a metal moments that are too large, or that the real one lacks, and can choose the wrong order."], "values": {"formation_energy_eV_per_atom": -0.314, "energy_above_hull_meV_per_atom": 46, "cohesive_energy_eV_per_atom": 4.16, "band_gap_eV": 0.0, "states_at_fermi_level_per_eV_per_atom": 0.45, "unenhanced_sommerfeld_coefficient_mJ_per_K2_per_mol_of_atoms": 1.05, "density_g_per_cm3": 11.16, "volume_Å3_per_atom": 15.79, "magnetic_order": "ferromagnetic", "kind_of_order_is_decided_in_this_method": true, "net_moment_μB_per_formula_unit": 4.06, "formation_energy_with_spin_orbit_eV_per_atom": -0.308, "band_gap_with_spin_orbit_eV": 0.0, "states_at_fermi_level_with_spin_orbit_per_eV_per_atom": 0.45, "dimensions_of_bonding": 3, "is_polar": false, "nearest_neighbours_Å": {"Fe–Pd": 2.73, "Pd–Pd": 2.73, "Pd–Sb": 2.78}, "neighbours": {"Fe": "12 Pd (8 at 2.73 and 4 at 2.82 Å) [cuboctahedron]", "Pd1": "8 Pd at 2.73 Å and 4 Fe at 2.82 Å [cuboctahedron]", "Pd2 and Pd3": "4 Sb at 2.82 to 2.83 Å and 8 Pd at 2.81 to 2.88 Å [cuboctahedron]", "Pd4": "2 Fe at 2.73 Å, 8 Pd (2 at 2.73, 4 at 2.82 and 2 at 2.88 Å) and 2 Sb at 2.78 Å [cuboctahedron]", "Pd5": "8 Pd (2 at 2.81, 4 at 2.82 and 2 at 2.83 Å) and 4 Sb (2 at 2.83 and 2 at 2.92 Å) [cuboctahedron]", "Sb1 and Sb2": "12 Pd at 2.78 to 2.92 Å [cuboctahedron]"}, "shortest_distances_of_other_pairs_Å": {"Fe–Sb": 3.79, "Fe–Fe": 3.99, "Sb–Sb": 3.99}, "lowest_mixture_of_other_formulas": [{"formula": "Pd20Sb7", "space_group": "R-3", "share_of_atoms": 0.723, "formation_energy_eV_per_atom": -0.439, "structure_is_from": "the Materials Project"}, {"formula": "Fe2Pd7", "space_group": "Fmmm", "share_of_atoms": 0.268, "formation_energy_eV_per_atom": -0.157, "structure_is_by_analogy": true}, {"formula": "FePd2", "space_group": "I4/mmm", "share_of_atoms": 0.009, "formation_energy_eV_per_atom": -0.161, "structure_is_from": "Alexandria"}], "energy_above_that_mixture_meV_per_atom": 46}, "structure": {"cell": {"a": 3.992, "c": 15.851}, "sites": [["Fe", "1a", 0, 0, 0], ["Pd", "1c", 0.5, 0.5, 0], ["Pd", "1d", 0.5, 0.5, 0.5], ["Pd", "2h", 0.5, 0.5, 0.2485], ["Pd", "4i", 0, 0.5, 0.1172], ["Pd", "4i", 0, 0.5, 0.3734], ["Sb", "1b", 0, 0, 0.5], ["Sb", "2g", 0, 0, 0.2392]], "relaxed_in": "r²SCAN", "before_relaxation": {"source": "a calculated one from the Alexandria database", "space_group": "P4/mmm", "cell": {"a": 4.019, "c": 16.024}, "sites": [["Fe", "1a", 0, 0, 0], ["Pd", "1c", 0.5, 0.5, 0], ["Pd", "1d", 0.5, 0.5, 0.5], ["Pd", "2h", 0.5, 0.5, 0.2484], ["Pd", "4i", 0, 0.5, 0.1174], ["Pd", "4i", 0, 0.5, 0.3734], ["Sb", "1b", 0, 0, 0.5], ["Sb", "2g", 0, 0, 0.2395]]}}, "notes_on_the_results": {"notes": ["The formation energy is relative to ferromagnetic bcc Fe, fcc Pd (ferromagnetic in r²SCAN, unlike the real metal; the moments lower that metal by about 10 meV per Pd atom) and rhombohedral Sb."]}, "run_times": {"relaxation_and_ground_state": ["The learned potential PET-OMat, first guess at the structure, which DFT may not use (16 atoms): 11 s on 4 vCPUs (AMD EPYC).", "r²SCAN single point, 2 runs (16 atoms): 22 s (32 k-points, spin-polarised) and 29 s (196 k-points, light settings) on 4 vCPUs (Intel Xeon).", "r²SCAN single point, 12 runs (spin-polarised): from 16 s (16 atoms, 196 k-points, light settings) to 5.5 min (64 atoms, 64 k-points, light settings) on 16 vCPUs (Intel Xeon), summing to 18 min.", "r²SCAN relaxation (16 atoms, 196 k-points, spin-polarised, 4 steps): 40 s on 16 vCPUs (Intel Xeon).", "r²SCAN single point with band energies (16 atoms, 1,152 k-points, bands at 111 k-points, spin-polarised): 2.2 min on 16 vCPUs (Intel Xeon).", "r²SCAN single point with density of states (16 atoms, 98 k-points, 784-point k-mesh for the density of states, spin-polarised): 29 s on 16 vCPUs (Intel Xeon).", "r²SCAN+SOC single point with density of states (16 atoms, 98 k-points, 784-point k-mesh for the density of states): 1.8 min on 16 vCPUs (Intel Xeon).", "Together these used 6.3 vCPU-hours."]}}